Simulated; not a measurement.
{"formula": "CaMo2O4", "space_group": "Pmmn", "property": "refractive index and optical absorption", "method": {"name": "r²SCAN+U by independent particles, moved to HSE06's gap, without excitons, local fields, phonons or spin–orbit coupling", "program": "dft", "known_error": "We have no test on magnets, and in our tests on 54 other crystals with direct gaps over 1.2 eV, it missed the refractive index measured below the gap by 3% on average."}, "notes": ["In a magnet one shift for all transitions is crude, and those within an ion's own shell, which colour many such crystals, are missing. Its magnetic order, with its orbitals, has less symmetry than the given structure, and so adds to any difference between polarisations. Domains, or warmth, would average that part out.", "The onsets share the error of HSE06's gap. In our one test on a magnet of a 4d or 5d metal HSE06's gap was about 2 eV wider than the measured one, and in 44 magnetic insulators of 3d metals it missed by 0.7 eV on average.", "Coordinates of k are in the reciprocal axes of the conventional cell.", "The remaining notes are on the crystal's structure and ground state.", "The gap in r²SCAN+U may be too narrow, but a U on Mo or W can also open a gap in a crystal that is really a metal.", "r²SCAN+U can choose the wrong magnetic order, or give one to a crystal that really has none."], "caution": "Some of these results are doubtful; see the notes after them.", "structure": {"origin_choice": 2, "cell": {"a": 6.117, "b": 11.341, "c": 5.422}, "sites": [["Ca", "2a", 0.25, 0.25, 0.1504], ["Ca", "2b", 0.25, 0.75, 0.4701], ["Mo", "4c", 0, 0, 0], ["Mo", "4e", 0.25, 0.0117, 0.5161], ["O", "4e", 0.25, 0.1083, 0.8502], ["O", "4e", 0.25, 0.593, 0.1949], ["O", "8g", 0.0035, 0.6078, 0.6686]], "relaxed_in": "r²SCAN+U (U = 2.7 eV on Mo)", "starting_structure": "a calculated one from the Materials Project"}, "values": {"refractive_index_at_long_wavelengths": 2.23, "electronic_permittivity": 4.98, "refractive_index_at_589_nm": 2.35, "refractive_index_at_589_nm_by_polarisation": {"along a": 2.42, "along b": 2.19, "along c": 2.43}, "birefringence_at_long_wavelengths": 0.174, "birefringence_at_589_nm": 0.237, "abbe_number": 12, "onset_of_direct_absorption_at_1_per_μm_eV": 2.86, "onset_above_band_gap_eV": 0.05, "onset_of_direct_absorption_at_10_per_μm_eV": 3.37, "direct_absorption_at_589_nm_per_μm": 0, "efficiency_of_an_ideal_solar_cell_0.5_μm_thick_by_direct_absorption_percent": 6.1}, "ground_state": {"method": "r²SCAN+U", "program": "dft", "energy_above_hull_meV_per_atom": 60, "magnetic_order": "antiferromagnetic"}, "notes_on_the_results": {"notes": ["Every transition is moved down by 0.51 eV, which makes the least direct gap 2.82 eV, as in HSE06. That is also its band gap.", "The transition across r²SCAN+U's least direct gap, at a point near k = (0.5, 0.46, 0.27), is weak: its Kane energy 2|p|²/m is 0.01 eV, as a mean over polarisations (0.02 along a, 0.01 along b and 0.00 along c). No transition at that point up to 3.0 eV higher has a mean Kane energy of 1 eV.", "Some polarisation reaches 1 per μm at 2.86 eV, and at 2.95 eV all of them do, a spread of 0.10 eV. By axis, it is first reached at 2.87 eV along a, 2.95 eV along b and 2.86 eV along c.", "Up to 10 eV, the mean ε₂, smoothed, has peaks of 3.1 at 4.0 eV and 7.2 at 7.2 eV.", "Sunlight (AM1.5G) offers 3.0 mA/cm² above the band gap of 2.82 eV, of which a film 500 nm thick on a mirror, with no reflection at its front, absorbs 2.6. With only the radiative loss of a perfect absorber with that gap, a film's efficiency would be 6.1%.", "HSE06 can hold up moments and open a false gap in a compound of a 4d or 5d metal that is really a metal, as many ruthenates and molybdates are.", "The remaining notes are on the crystal's structure and ground state.", "The crystal lies 60 meV per atom above another structure of this formula, one from the Materials Project in space group Pnma.", "In its magnetic order, a distortion shifts atoms by up to 0.09 Å, which is averaged out in the structure that is given.", "A U works against bonds between atoms of Mo or W, and favours moments in their place: in our tests with r²SCAN, it removed the pairs of MoO₂'s measured structure, and took the real La₂Mo₂O₇ from 9 to 67 meV per atom above the hull. Here such atoms have moments and lie near enough to bond, so those moments, the structure and any gap may be false, and the crystal may seem more stable than it is."]}, "run_times": {"this_property": ["HSE06 single point with band energies (28 atoms, 18 k-points, bands at 9 k-points, spin-polarised): 2.6 min on 16 vCPUs (AMD EPYC).", "PBEsol+U single point (28 atoms, 8 k-points, spin-polarised): 15 s on 4 vCPUs (AMD EPYC).", "HSE06 single point (28 atoms, 18 k-points, spin-polarised): 4.6 min on 16 vCPUs (AMD EPYC).", "r²SCAN+U single point with independent-particle optics, 2 runs (28 atoms, 96 k-points, spin-polarised): 2.0 min (1 k-point for the optics, 104 empty bands) and 43 min (142 empty bands) on 16 vCPUs (AMD EPYC).", "Together these used 14 vCPU-hours."]}}